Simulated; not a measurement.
{"formula": "K2Sn(NH2)6", "space_group": "R-3", "property": "surface energy and band edges", "of": {"face": "(0 0 0 1)", "termination": "K, with 3 H at 1.61 Å beneath it as cut"}, "method": {"name": "r²SCAN on a slab, with HSE06 for the band edges that are marked so", "program": "dft", "known_error": "In our tests on ten faces, ionisation energies were on average 0.4 eV off in HSE06 and 0.8 in r²SCAN, and up to 1.1 and 1.7 too low (MgO), and seven faces' affinities 0.3 and 0.4 eV off on average, and up to 0.9 and 1.2; the surface energy is untested."}, "notes": ["The band edges are the crystal's own, and leave out the face's states in the gap.", "The cut breaks 17.4 K–N (2.85 Å) bonds per nm², for the two new faces together.", "The slab is bare and stoichiometric. A learned potential (PET-OMat) chose its cut and starting positions, from which r²SCAN relaxed it, with its middle held. A reconstruction may have been missed.", "The values leave out spin–orbit coupling.", "The remaining notes are on the crystal's structure and ground state.", "The gap in r²SCAN is typically 20 to 30% too narrow, by our tests."], "caution": "Some of these results are doubtful; see the notes after them.", "structure": {"cell": {"a": 6.317, "c": 20.026}, "sites": [["K", "6c", 0, 0, 0.178], ["Sn", "3a", 0, 0, 0], ["N", "18f", 0.003, 0.2795, 0.0657], ["H", "18f", 0.0421, 0.7636, 0.2957], ["H", "18f", 0.0692, 0.5534, 0.2584]], "relaxed_in": "r²SCAN", "starting_structure": "a calculated one from the Materials Project", "slab": {"atoms": 63, "thickness_A": 20.0, "surface_cell": {"a": 6.32, "b": 6.32, "gamma": 120.0}}}, "values": {"surface_energy_J_per_m2": 0.15, "ionisation_energy_eV": 4.38, "electron_affinity_eV": 1.42, "ionisation_energy_hse06_eV": 4.95, "electron_affinity_hse06_eV": 1.12, "gap_at_face_eV": 2.79, "filled_surface_states_above_valence_top_eV": 0.17, "tensile_surface_stress_averaged_over_directions_N_per_m": -0.3, "outer_atoms_move_out_from_slab_middle_A": {"K": -2.07}}, "ground_state": {"method": "r²SCAN", "program": "dft", "energy_above_hull_meV_per_atom": 0, "magnetic_order": "none"}, "notes_on_the_results": {"notes": ["Relaxing moves K atoms by up to 2.1 Å, so the values are of a face that has rearranged, and may no longer end as it was cut.", "The face is weakly bound and r²SCAN lacks long-range dispersion forces, so its surface energy may be too low."]}, "run_times": {"this_property": ["The learned potential PET-OMat, first guess at the structure, which DFT may not use (21 atoms): 13 s on 4 vCPUs (AMD EPYC).", "The learned potential PET-OMat, screening and relaxations of candidate slabs, 4 runs: from 3.1 min (at most 128 atoms, 1 face) to 17 min (at most 128 atoms, 12 faces) on 16 vCPUs (AMD EPYC), summing to 31 min.", "r²SCAN relaxation in a fixed cell, 6 runs (cell with vacuum): from 13 s (42 atoms, 9 k-points, 5 steps) to 50 s (126 atoms, 6 k-points, 8 steps) on 16 vCPUs (AMD EPYC), summing to 2.5 min.", "r²SCAN single point, 8 runs: from 7 s (21 atoms, 72 k-points) to 32 s (126 atoms, 9 k-points, cell with vacuum) on 16 vCPUs (AMD EPYC), summing to 2.2 min.", "r²SCAN single point, 4 runs: from 9 s (21 atoms, 4×4×4 k-mesh) to 17 s (42 atoms, 4 k-points, cell with vacuum) on 4 vCPUs (AMD EPYC), summing to 55 s.", "r²SCAN single point with band energies, 3 runs (cell with vacuum): from 28 s (63 atoms, 12 k-points, bands at 20 k-points) to 57 s (126 atoms, 9 k-points, bands at 17 k-points) on 16 vCPUs (AMD EPYC), summing to 2.3 min.", "r²SCAN single point with band energies, 2 runs (21 atoms, bands at 1 k-point): 7 s (36 k-points) and 8 s (50 k-points) on 4 vCPUs (AMD EPYC).", "HSE06 single point, 4 runs: from 7 s (21 atoms, 50 k-points) to 73 s (84 atoms, 4 k-points, cell with vacuum) on 16 vCPUs, summing to 2.0 min.", "Together these used 11 vCPU-hours.", "These runs were for 3 cuts of its faces together."]}}